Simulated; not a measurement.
{"formula": "MgBr2", "space_group": "P-3m1", "property": "a calculation that gave no result", "of": "relaxed structure and ground state", "method": {"name": "AM05", "program": "VASP 6.6.1", "in_general": "The crystal is relaxed with density functional theory in VASP, a plane-wave PAW code, using AM05, a GGA functional, with spin. DFT starts from a learned potential's guess (PET-MAD or PET-OMat) where that lies near the starting structure, and from the starting structure too where the guess goes far. A few collinear magnetic orders are tried wherever a moment survives, and the relaxation keeps the starting symmetry unless such an order lowers it. All this is at 0 K, for perfectly ordered crystals, without zero-point energy, spin–orbit coupling, a Hubbard U or long-range dispersion forces. VASP gives the energies, forces and stresses, and our own optimiser moves the atoms and the cell, with the stress corrected for the finite cutoff."}, "notes": ["Its times may leave out other runs that it had begun."], "structure": {"relaxed_in": null, "starting_structure": "a calculated one from the Materials Project", "before_relaxation": {"space_group": "P-3m1", "cell": {"a": 3.857, "c": 6.402}, "sites": [["Mg", "1a", 0, 0, 0], ["Br", "2d", "1/3", "2/3", 0.2335]]}}, "notes_on_the_results": {"notes": ["The electrons did not reach self-consistency."]}, "run_times": {"this_calculation": ["VASP, AM05 single point (3 atoms, 75 k-points, spin-polarised, light settings): 11 s on 16 vCPUs (AMD EPYC).", "The learned potential PET-OMat, finite-difference Hessian to precondition DFT's relaxation (3 atoms): 11 s on 4 vCPUs (AMD EPYC).", "VASP, AM05 relaxation, with its SCF unconverged, 2 runs (3 atoms, 75 k-points): 4.7 to 6.7 min each on 16 vCPUs (AMD EPYC).", "VASP, check of an input that wasn't run, unfinished: 2 s on 16 vCPUs (AMD EPYC).", "Together these used 3.1 vCPU-hours."]}}